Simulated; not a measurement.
{"formula": "C19H13BrO3S", "space_group": "P-1", "property": "relaxed structure and formation energy", "method": {"name": "r²SCAN+rVV10", "program": "dft", "known_error": "On molecular and organic crystals with hydrogen in our tests, none with a Hubbard U, it put 14 formation energies 0.1 eV per atom below their measured enthalpies, and made volumes 5% too small, on average. Its competing phases and elements may have used any of our builds. Put on one zero, their energies agreed within 0.13 meV per atom in nine of ten, but about one magnetic run in fifty ended in another state."}, "notes": ["The hull is built from a list of measured and predicted phases of these elements, in the same method. Most of those were relaxed by a learned potential and then loosely by DFT, which in a few left the potential's cell as it was.", "The formation energy leaves out zero-point energy, which matters with so much hydrogen.", "The cohesive energy is relative to free atoms, and not to free molecules.", "An organic compound can lie far above the hull and still keep, since its bonds change only over high barriers.", "The groups are judged by their atoms' distances, and leave out bonds to metals.", "A label such as C1 counts that element's sites, in the structure's order.", "The formation energy is relative to graphite, H₂ molecules, O₂ molecules, orthorhombic S₈ and solid Br₂.", "Our list of phases has no other structure of this formula, so none was compared.", "In a crystal of molecules, the gap in r²SCAN+rVV10 was typically 35 to 45% narrower than by G₀W₀ in our tests."], "values": {"formation_energy_eV_per_atom": -0.106, "energy_above_hull_meV_per_atom": 237, "cohesive_energy_eV_per_atom": 5.24, "band_gap_eV": 2.87, "gap_is_direct": true, "least_direct_gap_eV": 2.87, "density_g_per_cm3": 1.79, "volume_Å3_per_atom": 10.05, "magnetic_order": "none", "covalent_groups_of_non_metals_per_formula_unit": {"C19H13BrO3S": 1}, "dimensions_of_bonding": 0, "is_polar": false, "nearest_neighbours_Å": {"C–H": 1.08, "C–O": 1.35, "C–C": 1.37, "O–S": 1.44, "C–Br": 1.89}, "neighbours": {"C1": "2 C at 1.39 Å (122° apart) and 1 Br at 1.89 Å", "C2, C3, C4, C5, C6, C8, C9, C12, C14 and C17": "1 H at 1.08 to 1.09 Å and 2 C at 1.37 to 1.42 Å (C–C–C 116 to 122°)", "C7, C10 and C13": "3 C at 1.39 to 1.45 Å", "C11 and C16": "1 O at 1.35 to 1.36 Å and 2 C at 1.38 to 1.47 Å", "C15 and C19": "2 C at 1.38 to 1.45 Å (107 to 121° apart) and 1 S at 1.75 to 1.77 Å", "C18": "3 H at 1.09 Å and 1 C at 1.47 Å", "H1, H2, H3, H4, H5, H6, H7, H8, H9, H10, H11, H12 and H13": "1 C at 1.08 to 1.09 Å", "O1 and O2": "1 S at 1.44 to 1.45 Å", "O3": "2 C at 1.35 and 1.36 Å (108° apart)", "S": "2 O at 1.44 and 1.45 Å (119° apart) and 2 C at 1.75 and 1.77 Å", "Br": "1 C at 1.89 Å"}, "lowest_mixture_of_other_formulas": [{"formula": "C", "share_of_atoms": 0.473}, {"formula": "(H3O)Br·2H2O", "space_group": "Cc", "share_of_atoms": 0.297, "formation_energy_eV_per_atom": -0.978, "structure_is_from": "the Materials Project"}, {"formula": "CH4", "space_group": "I-43m", "share_of_atoms": 0.203, "formation_energy_eV_per_atom": -0.258, "structure_is_from": "the Materials Project"}, {"formula": "S", "share_of_atoms": 0.027}], "energy_above_that_mixture_meV_per_atom": 237}, "structure": {"cell": {"a": 6.767, "b": 10.85, "c": 11.089, "alpha": 109.08, "beta": 103.18, "gamma": 91.89}, "sites": [["C", "2i", 0.0184, 0.2287, 0.4026], ["C", "2i", 0.1022, 0.1244, 0.4335], ["C", "2i", 0.1275, 0.3526, 0.4481], ["C", "2i", 0.1948, 0.1844, 0.9051], ["C", "2i", 0.1905, 0.3677, 0.8227], ["C", "2i", 0.2157, 0.1342, 0.0056], ["C", "2i", 0.2141, 0.321, 0.9301], ["C", "2i", 0.2123, 0.4989, 0.8425], ["C", "2i", 0.2583, 0.221, 0.1365], ["C", "2i", 0.2572, 0.4096, 0.064], ["C", "2i", 0.2566, 0.5835, 0.973], ["C", "2i", 0.2795, 0.355, 0.1649], ["C", "2i", 0.2762, 0.5469, 0.0838], ["C", "2i", 0.3023, 0.1442, 0.5092], ["C", "2i", 0.3134, 0.6715, 0.1922], ["C", "2i", 0.3176, 0.7694, 0.1388], ["C", "2i", 0.3264, 0.3724, 0.5253], ["C", "2i", 0.3493, 0.9142, 0.1909], ["C", "2i", 0.4138, 0.2677, 0.554], ["H", "2i", 0.0165, 0.0281, 0.398], ["H", "2i", 0.062, 0.4322, 0.4211], ["H", "2i", 0.1632, 0.119, 0.8033], ["H", "2i", 0.1528, 0.2964, 0.7235], ["H", "2i", 0.1988, 0.0288, 0.9835], ["H", "2i", 0.1953, 0.5376, 0.7628], ["H", "2i", 0.2023, 0.9538, 0.1872], ["H", "2i", 0.2741, 0.1829, 0.2169], ["H", "2i", 0.3099, 0.4197, 0.2661], ["H", "2i", 0.37, 0.0618, 0.5292], ["H", "2i", 0.4128, 0.4686, 0.5603], ["H", "2i", 0.4265, 0.9481, 0.1293], ["H", "2i", 0.4397, 0.9528, 0.2924], ["O", "2i", 0.228, 0.602, 0.3802], ["O", "2i", 0.2526, 0.8382, 0.402], ["O", "2i", 0.2828, 0.7166, 0.0065], ["S", "2i", 0.3256, 0.7112, 0.3598], ["Br", "2i", 0.2482, 0.7976, 0.7089]], "relaxed_in": "r²SCAN+rVV10", "before_relaxation": {"source": "a measured one from the Crystallography Open Database", "space_group": "P-1", "cell": {"a": 6.958, "b": 10.971, "c": 11.421, "alpha": 110.51, "beta": 105.89, "gamma": 91.66}, "sites": [["C", "2i", 0.0156, 0.2381, 0.4034], ["C", "2i", 0.0919, 0.1343, 0.4337], ["C", "2i", 0.1323, 0.359, 0.4493], ["C", "2i", 0.1949, 0.1816, 0.9076], ["C", "2i", 0.1972, 0.3626, 0.8291], ["C", "2i", 0.2108, 0.134, 0.0044], ["C", "2i", 0.2153, 0.3179, 0.9338], ["C", "2i", 0.2193, 0.4924, 0.8507], ["C", "2i", 0.2476, 0.2215, 0.1336], ["C", "2i", 0.2529, 0.4072, 0.0655], ["C", "2i", 0.2592, 0.5787, 0.9802], ["C", "2i", 0.2678, 0.3548, 0.1634], ["C", "2i", 0.274, 0.545, 0.0872], ["C", "2i", 0.2906, 0.1506, 0.5084], ["C", "2i", 0.3103, 0.6711, 0.1958], ["C", "2i", 0.319, 0.7668, 0.1459], ["C", "2i", 0.3303, 0.3761, 0.526], ["C", "2i", 0.3533, 0.9123, 0.1993], ["C", "2i", 0.411, 0.2709, 0.554], ["H", "2i", 0.0085, 0.0526, 0.4035], ["H", "2i", 0.0769, 0.4296, 0.4283], ["H", "2i", 0.1694, 0.1215, 0.8199], ["H", "2i", 0.169, 0.3001, 0.7422], ["H", "2i", 0.197, 0.0419, 0.9844], ["H", "2i", 0.2082, 0.5229, 0.7812], ["H", "2i", 0.2234, 0.9458, 0.194], ["H", "2i", 0.2587, 0.1886, 0.2015], ["H", "2i", 0.2924, 0.4128, 0.2518], ["H", "2i", 0.3452, 0.0795, 0.5287], ["H", "2i", 0.4112, 0.4592, 0.5595], ["H", "2i", 0.4214, 0.943, 0.1481], ["H", "2i", 0.4376, 0.9444, 0.2911], ["O", "2i", 0.2305, 0.6054, 0.3769], ["O", "2i", 0.2685, 0.8398, 0.4061], ["O", "2i", 0.286, 0.7122, 0.0147], ["S", "2i", 0.3306, 0.7121, 0.3611], ["Br", "2i", 0.2506, 0.7852, 0.7076]]}}, "measured": ["Measured at 173 K: a = 6.958 Å, b = 10.971 Å, c = 11.421 Å, α = 110.51°, β = 105.89° and γ = 91.66° (Choi et al., Acta Crystallographica E, 2012; COD 2235786). The relaxed volume is 4.3% smaller. In the measured cell, the relaxed fractional coordinates put every atom but H within 0.14 Å of its measured place, and every H within 0.31 Å. A measured place of H is often rough, above all where it was found with X-rays, which hardly see H and put it too near the atom that it is bonded to."], "notes_on_the_results": {"notes": ["DFT reaches this structure both by itself and after a learned potential has taken the relaxation's first steps. No distortion of lower symmetry was looked for, except any that an order of spins or orbitals brings, so the crystal may be unstable against one.", "The strongest bonds, judged by their lengths, form separate C₁₉H₁₃O₃SBr groups, and the shortest contact between those is H–H at 2.21 Å. Between atoms other than H it is C–O at 3.12 Å.", "No moments survive from a start with parallel spins.", "The band gap is direct, at the zone-boundary point k = (0, 0.5, 0). The valence bands are as high at Γ, to within 0.01 eV. Here k is in the reciprocal axes of the conventional cell."]}, "run_times": {"relaxation_and_ground_state": ["The learned potential PET-MAD, first guess at the structure, which DFT may not use (74 atoms): 57 s on 4 vCPUs (AMD EPYC).", "r²SCAN+rVV10 single point, 2 runs (74 atoms, spin-polarised): 42 s (16 k-points) and 44 s (12 k-points) on 16 vCPUs (Intel Xeon).", "r²SCAN+rVV10 relaxation, 5 runs (74 atoms): from 25 s (16 k-points, 2 steps) to 58 s (12 k-points, 15 steps) on 16 vCPUs, summing to 3.2 min.", "r²SCAN+rVV10 single point with band energies, 2 runs (74 atoms, 16 k-points): 27 s (bands at 15 k-points) and 51 s (bands at 77 k-points) on 16 vCPUs (Intel Xeon).", "Together these used 99 vCPU-minutes."]}}